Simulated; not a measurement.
{"formula": "LiSCN", "space_group": "Pnma", "property": "relaxed structure and formation energy", "method": {"name": "r²SCAN+rVV10", "program": "dft", "known_error": "On layered crystals in our tests, it missed measured formation enthalpies by 0.08 eV per atom and volumes by 1.9% on average. Its competing phases and elements may have used any of our builds. Put on one zero, their energies agreed within 0.13 meV per atom in nine of ten, but about one magnetic run in fifty ended in another state."}, "notes": ["A learned potential took the relaxation's first steps, and DFT finished it. No distortion of lower symmetry was looked for, except any that an order of spins or orbitals brings, so the crystal may be unstable against one.", "The hull is built from a list of measured and predicted phases of these elements, in the same method. Most of those were relaxed by a learned potential and then loosely by DFT, which in a few left the potential's cell as it was.", "Our list of phases has no other structure of this formula, so none was compared.", "The gap in r²SCAN+rVV10 is typically 20 to 30% too narrow, by our tests."], "values": {"formation_energy_eV_per_atom": -0.46, "energy_above_hull_meV_per_atom": 118, "cohesive_energy_eV_per_atom": 4.76, "band_gap_eV": 3.82, "gap_is_direct": false, "least_direct_gap_eV": 4.17, "density_g_per_cm3": 1.85, "volume_Å3_per_atom": 14.61, "magnetic_order": "none", "dimensions_of_bonding": 3, "is_polar": false, "nearest_neighbours_Å": {"C–N": 1.18, "C–S": 1.62, "Li–N": 2.05}, "neighbours": {"Li": "3 N (1 at 2.05 and 2 at 2.27 Å) and 3 S (2 at 2.70 and 1 at 2.87 Å) [LiN₃S₃ octahedron, uneven bonds, angles 79 to 106°]", "C": "1 N at 1.18 Å and 1 S at 1.62 Å (N–C–S 179°)", "N": "1 C at 1.18 Å and 3 Li (1 at 2.05 and 2 at 2.27 Å)", "S": "1 C at 1.62 Å and 3 Li (2 at 2.70 and 1 at 2.87 Å)"}, "shortest_distances_of_other_pairs_Å": {"Li–C": 2.92, "Li–Li": 2.97}, "lowest_mixture_of_other_formulas": [{"formula": "Li2S", "space_group": "Fm-3m", "share_of_atoms": 0.375, "formation_energy_eV_per_atom": -1.511, "structure_is_from": "the Materials Project"}, {"formula": "N2", "space_group": "P4_2/mnm", "share_of_atoms": 0.25, "formation_energy_eV_per_atom": -0.047, "structure_is_from": "the Materials Project"}, {"formula": "C", "share_of_atoms": 0.25}, {"formula": "S", "share_of_atoms": 0.125}], "energy_above_that_mixture_meV_per_atom": 118}, "structure": {"cell": {"a": 12.271, "b": 3.63, "c": 5.246}, "sites": [["Li", "4c", 0.0943, 0.25, 0.041], ["C", "4c", 0.3897, 0.25, 0.1073], ["N", "4c", 0.4429, 0.25, 0.2949], ["S", "4c", 0.314, 0.25, 0.8545]], "relaxed_in": "r²SCAN+rVV10", "before_relaxation": {"source": "a calculated one from the Materials Project", "space_group": "Pnma", "cell": {"a": 12.343, "b": 3.859, "c": 5.345}, "sites": [["Li", "4c", 0.0988, 0.25, 0.0614], ["C", "4c", 0.3905, 0.25, 0.1104], ["N", "4c", 0.4453, 0.25, 0.2942], ["S", "4c", 0.3142, 0.25, 0.8623]]}}, "notes_on_the_results": {"notes": ["Through its 3 N and 3 S, Li shares edges with 4 Li, and corners with 4 Li (Li–S–Li 127°). That count leaves out C.", "The formation energy is relative to bcc Li, graphite, N₂ molecules and orthorhombic S₈.", "The relaxed crystal is itself among the listed phases, one from the Materials Project, and the Materials Project or the COD lists a sample in its space group.", "No moments survive from a start with parallel spins.", "The band gap is indirect, from Γ to a point near k = (0, 0.46, 0.27). The least direct gap lies at a point near k = (0.04, 0, 0.44). Here k is in the reciprocal axes of the conventional cell."]}, "run_times": {"relaxation_and_ground_state": ["r²SCAN+rVV10 single point (16 atoms, 40 k-points, spin-polarised): 3 s on 16 vCPUs (AMD EPYC).", "r²SCAN+rVV10 relaxation (16 atoms, 40 k-points, 8 steps): 14 s on 4 vCPUs (AMD EPYC 9R45).", "r²SCAN+rVV10 relaxation (16 atoms, 180 k-points, 2 steps): 5 s on 16 vCPUs (AMD EPYC).", "r²SCAN+rVV10 single point with band energies, 2 runs (16 atoms, 48 k-points): 3 s (bands at 15 k-points) and 3 s (bands at 76 k-points) on one H100 GPU.", "r²SCAN+rVV10 single point with band energies, 2 runs (16 atoms, 48 k-points): 4 s (bands at 23 k-points) and 7 s (bands at 20 k-points) on 16 vCPUs (AMD EPYC).", "Together these used 6.0 vCPU-minutes and 5 s of an H100."]}}